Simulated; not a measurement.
{"formula": "NpOs2", "space_group": "Fd-3m", "property": "a calculation that gave no result", "of": {"calculation": "a slab", "settings": {"faces": 3, "most_electrons": 2100, "hybrid_electrons": 1200, "states": true, "thickness": 12, "hybrid": false}, "face": "(3 1 1)", "cut": "1 of 2"}, "method": {"name": "a slab, for the crystal as relaxed in r²SCAN", "program": "dft"}, "notes": ["The remaining notes are on the crystal's structure and ground state.", "A real form can lie above another if it is made at high pressure or temperature. DFT can also misrank two forms, as r²SCAN puts rutile above anatase, and hcp Co above bcc.", "A partly filled 5f shell has several states in r²SCAN, and a calculation can end in one that is up to 0.1 eV per atom above the lowest, with another gap and another ranking of the magnetic orders. In our tests, r²SCAN's volumes for metals with moments on uranium, plutonium or americium ran from 6% too small to 15% too large.", "The ground state's moments on neptunium are the spins alone, without the orbital moments that spin–orbit coupling brings. The real moments on neptunium, and their order, may be quite different, and in many such metals they vanish.", "DFT can miss strong correlation in the 5f bands of neptunium, so the real states at the Fermi level may be quite different.", "r²SCAN can give a metal moments that are too large, or that the real one lacks, and can choose the wrong order."], "caution": "The crystal's structure or ground state is in some doubt; see the notes after the results.", "structure": {"origin_choice": 2, "cell": {"a": 7.554}, "sites": [["Np", "8a", 0.125, 0.125, 0.125], ["Os", "16d", 0.5, 0.5, 0.5]], "relaxed_in": "r²SCAN", "starting_structure": "a measured one from the Crystallography Open Database"}, "ground_state": {"method": "r²SCAN", "program": "dft", "energy_above_hull_meV_per_atom": 14, "magnetic_order": "ferromagnetic"}, "notes_on_the_results": {"notes": ["The slab of (3 1 1) gave no values. A run needed more time or memory than it was given.", "The remaining notes are on the crystal's structure and ground state.", "The crystal lies 14 meV per atom above another structure of this formula, one built by analogy with a form of CeOs₂, in space group P6_3/mmc."]}, "run_times": {"this_calculation": ["The learned potential PET-OMat, screening and relaxations of candidate slabs, 3 runs (at most 96 atoms): from 42 s (1 face) to 5.8 min (7 faces) on 16 vCPUs (AMD EPYC), summing to 7.6 min.", "r²SCAN relaxation in a fixed cell, with its SCF unconverged, 3 runs (spin-polarised, cell with vacuum): from 26 min (30 atoms, 28 k-points) to 7.3 h (60 atoms, 16 k-points, 3 steps) on 16 vCPUs (AMD EPYC), summing to 9.2 h.", "r²SCAN relaxation in a fixed cell, unfinished (30 atoms, 28 k-points, spin-polarised, cell with vacuum): 5.0 h on 32 vCPUs (AMD EPYC).", "r²SCAN relaxation in a fixed cell, out of memory (60 atoms, 16 k-points, spin-polarised, cell with vacuum): 6 s on 32 vCPUs (AMD EPYC).", "r²SCAN relaxation in a fixed cell, 6 runs (spin-polarised, cell with vacuum): from 3.9 min (18 atoms, 49 k-points, 5 steps) to 2.6 h (36 atoms, 28 k-points, 13 steps) on 16 vCPUs (AMD EPYC), summing to 6.3 h.", "r²SCAN single point, 6 runs (spin-polarised): from 2.3 min (18 atoms, 121 k-points, cell with vacuum) to 98 min (36 atoms, 64 k-points, cell with vacuum) on 16 vCPUs (AMD EPYC), summing to 2.4 h.", "r²SCAN single point, 2 runs (6 atoms, spin-polarised): 4.5 min (1,815 k-points) and 6.2 min (2,178 k-points) on 4 vCPUs (AMD EPYC).", "r²SCAN single point, 2 runs (spin-polarised, cell with vacuum): 19 min (18 atoms, 121 k-points) and 74 min (36 atoms, 66 k-points) on 32 vCPUs.", "r²SCAN single point, with its SCF unconverged (36 atoms, 66 k-points, spin-polarised, cell with vacuum): 76 min on 16 vCPUs (AMD EPYC).", "Together these used 519 vCPU-hours."]}}